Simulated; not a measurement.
{"formula": "FeON", "space_group": "I4/mmm", "property": "lattice thermal conductivity", "of": {"temperature_K": 300}, "method": {"name": "the phonons' Boltzmann equation with three-phonon, four-phonon and isotope scattering but none by spins, and wave-like tunnelling between branches, on forces from r²SCAN", "program": "The DFT code, phono3py 4.13 and FourPhonon 1.3, with our own scripts for the force constants", "known_error": "In our test of r²SCAN near 300 K on 7 crystals with such strongly damped phonons, it was typically a factor of 1.4 from the measured value, and mostly too low. None of those was a metal or a magnet, or held hydrogen."}, "notes": ["The crystal is taken as perfectly ordered, and any mixing of its elements on one kind of site, as in a solid solution, would usually lower the conductivity, and greatly if their masses differ widely.", "The conductivity is a mean over directions, for the perfect lattice as it is at 0 K, whether or not that survives to this temperature.", "The strongest bonds set the cubic forces' share, which says little of a loosely held atom.", "The carriers' medians are weighted by the heat that each mode carries, and that of the free path needn't be the product of the other two. These medians follow whichever modes still carry the heat, so more scattering can raise them.", "Branches are counted from the lowest at each wavevector.", "The phonons' mesh has 2,166 wavevectors, and a listed mode's share of the heat is that of all its equivalent wavevectors together. The modes nearest Γ also stand for the longer waves that the mesh misses, so their shares, and those of the lowest frequencies, depend on the mesh.", "Tunnelling between branches is in the conductivity, and is left out of the shares of the heat and of the medians.", "The heat capacity and the diffusivity too are the vibrations' alone.", "Wavevectors q are in the reciprocal axes of the conventional cell.", "The remaining notes are on the crystal's structure and ground state.", "r²SCAN can choose the wrong magnetic order, or give one to a crystal that really has none."], "caution": "Some of these results are doubtful; see the notes after them.", "values": {"conductivity_W_per_m_K": 8.8, "conductivity_by_axis_W_per_m_K": {"a": 10, "b": 10, "c": 6.0}, "isotopically_pure_conductivity_W_per_m_K": 8.8, "conductivity_in_100_nm_grains_W_per_m_K": 6.9, "conductivity_by_axis_within_one_100_nm_grain_W_per_m_K": {"a": 7.9, "b": 7.9, "c": 5.0}, "frequency_below_which_heat_is_carried_in_100_nm_grains_cm-1": {"50%": 140, "90%": 258}, "percent_of_heat_by_the_lowest_three_branches_in_100_nm_grains": 56, "lattice_thermal_diffusivity_mm2_per_s": 2.8, "isochoric_heat_capacity_MJ_per_m3_K": 3.1, "heat_carriers": {"median_free_path_nm": 11, "median_speed_km_per_s": 3.3, "median_lifetime_ps": 2.9, "percent_of_heat_capacity_that_carries_half_the_heat": 2.4}, "frequency_below_which_heat_is_carried_cm-1": {"50%": 112, "90%": 245}, "percent_of_heat_by_frequency_cm-1": {"0 to 50": 21, "50 to 100": 26, "100 to 150": 17, "150 to 200": 18, "200 to 250": 10, "250 to 300": 5, "over 300": 4}, "percent_of_heat_by_branch": {"1": 25, "2": 22, "3": 17, "4": 10, "5": 8, "6": 5, "7 to 18": 14}, "modes_that_carry_the_most_heat": [{"branch": 1, "at": "q = (1/19, 0, 0)", "equivalent_wavevectors": 4, "frequency_cm-1": 16, "speed_km_per_s": 2.8, "lifetime_ps": 190, "percent_of_heat": 3.8}, {"branch": 3, "at": "q = (1/19, 0, 0)", "equivalent_wavevectors": 4, "frequency_cm-1": 46, "speed_km_per_s": 7.5, "lifetime_ps": 22, "percent_of_heat": 3.0}, {"branch": 1, "at": "q = (1/19, 1/19, 1/3)", "equivalent_wavevectors": 8, "frequency_cm-1": 48, "speed_km_per_s": 4.5, "lifetime_ps": 27, "percent_of_heat": 2.4}, {"branch": 2, "at": "q = (1/19, 1/19, 0)", "equivalent_wavevectors": 4, "frequency_cm-1": 45, "speed_km_per_s": 5.1, "lifetime_ps": 37, "percent_of_heat": 2.2}, {"branch": 3, "at": "q = (1/19, 0, 1/3)", "equivalent_wavevectors": 8, "frequency_cm-1": 76, "speed_km_per_s": 8.3, "lifetime_ps": 5.8, "percent_of_heat": 2.0}, {"branch": 1, "at": "q = (1/19, 1/19, 0)", "equivalent_wavevectors": 4, "frequency_cm-1": 23, "speed_km_per_s": 3.0, "lifetime_ps": 88, "percent_of_heat": 1.8}, {"branch": 2, "at": "q = (1/19, 0, 1/3)", "equivalent_wavevectors": 8, "frequency_cm-1": 44, "speed_km_per_s": 5.3, "lifetime_ps": 10, "percent_of_heat": 1.5}, {"branch": 3, "at": "q = (1/19, 1/19, 1/3)", "equivalent_wavevectors": 8, "frequency_cm-1": 80, "speed_km_per_s": 7.6, "lifetime_ps": 5.5, "percent_of_heat": 1.4}], "heat_capacity_weighted_anharmonic_linewidth_percent_of_frequency": 4.3, "cubic_forces_at_classical_thermal_displacements_percent_of_harmonic": 18, "four_phonon_percent_of_heat_carrying_phonons_scattering": 14, "tunnelling_percent_of_conductivity": 8}, "structure": {"cell": {"a": 2.929, "c": 14.755}, "sites": [["Fe", "4e", 0, 0, 0.1663], ["O", "4e", 0, 0, 0.3119], ["N", "4e", 0, 0, 0.0387]], "relaxed_in": "r²SCAN", "starting_structure": "a calculated one from the Alexandria database"}, "ground_state": {"method": "r²SCAN", "program": "dft", "energy_above_hull_meV_per_atom": 151, "magnetic_order": "antiferromagnetic"}, "notes_on_the_results": {"notes": ["Those differ slightly, which adds to the error of any difference between the runs, and can by itself fail a check.", "The force constants were fitted to the forces in 54 randomly displaced supercells, without the long-range forces of Born charges, which couldn't be calculated.", "The forces are those of the antiferromagnetic state that was calculated, at 0 K. Its spins then have less symmetry than the crystal, so the fit averages the force constants over their domains, and misses the harmonic forces by 5.5%. Heat that the spins carry is left out, and so is their scattering of phonons. That scattering would lower the lattice's part, above all where the spins are disordered. In our test at 300 K, MnF₂, MnO and MnTe, and NiO and Fe₂O₃ with a U, came out at 0.7 to 1.4 times their measured conductivities, but Cr₂O₃ at 3.4 times.", "The conductivity would be 2% lower in the relaxation-time approximation.", "Our own correction for the longest sound waves, which phono3py's mesh samples poorly, gives 8% of the conductivity.", "The grains' walls are taken to scatter every phonon. The conductivity in grains includes 0.67 W/(m K) of tunnelling, which was calculated again with the walls' scattering added to the modes' widths. The values by axis within one grain include tunnelling.", "Tunnelling isn't calculated again for the mean value with one isotope of each element, but is held at 0.68 W/(m K).", "No value is given without four-phonon scattering, since it came out over three times as high or unphysical, as can happen where a mode has almost no three-phonon decay on the mesh.", "By the fitted force constants, the lowest optical mode at Γ is 119 cm⁻¹, moving the atoms mostly perpendicular to c, with 96% of its kinetic energy on Fe; and the lowest mode of the waves that double the cell, at the zone-boundary point q = (0, 0, 1), is 43 cm⁻¹, moving the atoms mostly perpendicular to c, with 80% of its kinetic energy on Fe and 18% on O. A mode can be low because its atoms are heavy, so these shares needn't show which atom is held most loosely.", "At 300 K its phonons are strongly damped. Heat then also shifts their frequencies, which is left out, and can change the value by a third or more.", "A separate calculation of its harmonic spectrum, by frozen waves, found no imaginary mode at its own wavevectors.", "The remaining notes are on the crystal's structure and ground state.", "The crystal's relaxation began in space group Fmmm with 6 atoms in the primitive cell, and ended within 0.03 Å of the higher symmetry of space group I4/mmm.", "In its magnetic order, a distortion strains the crystal by up to 0.5% and shifts atoms by up to 0.01 Å, which is averaged out in the structure that is given.", "Without a U, the gap in r²SCAN of a compound with moments on an open d shell can be several times too narrow."]}, "run_times": {"this_property": ["Drawing of randomly displaced supercells: 1 s on 4 vCPUs (AMD EPYC).", "r²SCAN single point, 58 runs (spin-polarised): from 23 s (36 atoms, 36 k-points) to 5.6 min (60 atoms, 80 k-points) on 16 vCPUs, summing to 90 min.", "PBEsol+U single point, 9 runs (12 atoms, spin-polarised): from 12 s to 40 s (both of those: 84 k-points) on 4 vCPUs (Intel Xeon), summing to 3.9 min.", "PBEsol+U single point (12 atoms, 384 k-points, spin-polarised): 52 s on 16 vCPUs (Intel Xeon).", "PBEsol+U search for the lowest filling of the orbitals, 3 runs (12 atoms, 20 k-points, spin-polarised, light settings): 14 to 37 s each on 4 vCPUs (Intel Xeon), summing to 85 s.", "PBEsol+U single point (12 atoms, 84 k-points, spin-polarised): 80 s on 4 vCPUs (Intel Xeon).", "PBEsol+U single point (12 atoms, 84 k-points, spin-polarised): 1.9 min on 16 vCPUs (Intel Xeon).", "PBEsol+U relaxation, 3 runs (12 atoms, spin-polarised): from 19 s (150 k-points, 2 steps) to 65 s (160 k-points, 18 steps) on 16 vCPUs (Intel Xeon), summing to 2.2 min.", "PBEsol+U single point with band energies, 2 runs (12 atoms, 336 k-points, spin-polarised): 13 s (bands at 37 k-points) and 57 s (bands at 467 k-points) on 16 vCPUs.", "PBEsol+U DFPT permittivity and Born charges with their ground state (12 atoms, 336 k-points, further k-points of its own for the field's response, spin-polarised): 4.0 min on 16 vCPUs (Intel Xeon).", "phono3py and FourPhonon, phonon Boltzmann transport with three-phonon scattering and randomly sampled four-phonon processes, after a fit of force constants to given forces (6 atoms, 2,166 three-phonon q-points): 3.2 min on 16 vCPUs (AMD EPYC).", "Together these used 28 vCPU-hours."]}}